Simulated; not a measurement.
{"formula": "PbReO4I", "space_group": "Pmn2_1", "property": "refractive index and optical absorption", "method": {"name": "r²SCAN by independent particles, moved to HSE06's gap, without excitons, local fields, phonons or spin–orbit coupling", "program": "dft", "known_error": "In our tests on 54 crystals with direct gaps over 1.2 eV, it missed the refractive index measured below the gap by 3% on average, while Abbe numbers were about a quarter too high, and absorption near the edge was often only half the measured."}, "notes": ["If p, d or f levels of Pb, Re and I form a band edge, spin–orbit coupling mixes them, which can brighten a weak or forbidden transition, though not one that parity forbids, and can shrink the spread between polarisations.", "The onsets share the error of HSE06's gap. In our tests on 25 oxides of early transition metals to which it gave 2 to 4 eV, HSE06 missed the measured gap, mostly an edge of absorption, by 0.4 eV on average, and was usually too wide.", "In our tests on five halides of Tl or Pb, HSE06's gap with the coupling was 0.4 to 1.0 eV narrower than the measured one.", "Coordinates of k are in the reciprocal axes of the conventional cell.", "The remaining notes are on the crystal's structure and ground state.", "The gap in r²SCAN is typically 20 to 30% too narrow, by our tests.", "With spin–orbit coupling a gap in r²SCAN is usually too narrow, so it needn't be nearer the real one than the gap without."], "caution": "Some of these results are doubtful; see the notes after them.", "structure": {"cell": {"a": 5.997, "b": 9.935, "c": 4.806}, "sites": [["Pb", "2a", 0, 0.199, 0], ["Re", "2a", 0, 0.6167, -0.0366], ["O", "2a", 0, 0.4515, 0.8499], ["O", "2a", 0, 0.6153, 0.3194], ["O", "4b", 0.2399, 0.6994, 0.8524], ["I", "2a", 0, 0.9579, 0.4295]], "relaxed_in": "r²SCAN", "starting_structure": "a calculated one from the Open Quantum Materials Database"}, "values": {"refractive_index_at_long_wavelengths": 2.27, "electronic_permittivity": 5.14, "refractive_index_at_589_nm": 2.39, "refractive_index_at_589_nm_by_polarisation": {"along a": 2.5, "along b": 2.39, "along c": 2.28}, "birefringence_at_long_wavelengths": 0.152, "birefringence_at_589_nm": 0.218, "abbe_number": 12, "onset_of_direct_absorption_at_1_per_μm_eV": 3.06, "onset_above_band_gap_eV": 0.01, "onset_of_direct_absorption_at_10_per_μm_eV": 3.39, "direct_absorption_at_589_nm_per_μm": 0, "efficiency_of_an_ideal_solar_cell_0.5_μm_thick_by_direct_absorption_percent": 3.9}, "ground_state": {"method": "r²SCAN", "program": "dft", "energy_above_hull_meV_per_atom": 19, "magnetic_order": "none"}, "notes_on_the_results": {"notes": ["Every transition is moved up by 0.58 eV, which makes the least direct gap 3.05 eV, as in HSE06. That is also its band gap.", "The transition across r²SCAN's least direct gap, at the zone-boundary point k = (0.5, 0, 0.5), is weak: its Kane energy 2|p|²/m is 0.37 eV, as a mean over polarisations (0.91 along a, 0.00 along b and 0.19 along c). Several states lie at each end, and the Kane energy is summed over those at one end. The first transition at that point whose mean Kane energy is 1 eV or more lies 1.00 eV higher.", "Some polarisation reaches 1 per μm at 3.05 eV, and at 3.43 eV all of them do, a spread of 0.37 eV. By axis, it is first reached at 3.05 eV along a, 3.43 eV along b and 3.08 eV along c.", "Up to 10 eV, the mean ε₂, smoothed by 0.1 eV, has peaks of 1.3 at 3.4 eV, 4.9 at 4.6 eV, 11 at 5.7 eV and 6.0 at 9.0 eV.", "Sunlight (AM1.5G) offers 1.6 mA/cm² above the band gap of 3.05 eV, of which a film 500 nm thick on a mirror, with no reflection at its front, absorbs 1.5. With only the radiative loss of a perfect absorber with that gap, a film's efficiency would be 3.9%.", "Spin–orbit coupling, which is left out, narrows the least direct gap by 0.49 eV, and may move the onsets by as much. The Abbe number would be lower, with the edge so near to blue light. A solar cell's efficiency could be far from this one.", "The remaining notes are on the crystal's structure and ground state.", "The crystal's relaxation moved far from the starting structure."]}, "run_times": {"this_property": ["HSE06 single point with band energies (14 atoms, 32 k-points, bands at 1 k-point): 16 s on 16 vCPUs (Intel Xeon).", "r²SCAN single point with independent-particle optics (14 atoms, 72 k-points, 36-point k-mesh for the optics, 135 bands, k·p interpolation between the k-points): 3.6 min on 4 vCPUs (Intel Xeon).", "r²SCAN single point with independent-particle optics (14 atoms, 72 k-points, 1 k-point for the optics, 33 empty bands): 38 s on 4 vCPUs (Intel Xeon).", "Together these used 21 vCPU-minutes."]}}